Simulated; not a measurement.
{"formula": "Mg3NiCu2", "space_group": "Cmmm", "property": "Bader charges", "method": {"name": "r²SCAN, with Bader's analysis of the density", "program": "our DFT code", "known_error": "In our tests on over 100 crystals, our DFT code's and VASP's mean charges of an element differed by 0.01 e in the median, and by about 0.3 e at most, in perchlorates, where our DFT code's match a calculation with all the electrons."}, "notes": ["A Bader charge is not an oxidation state: in a salt it's usually smaller, and in an alloy it also counts how the atoms share the space.", "Our own script averages the atoms' charges, and gives any maximum of the density on a bond between two like atoms of a non-metal or metalloid to those atoms.", "Electrons between the atoms, as in an electride, count as an atom's unless the density has a maximum there."], "values": {"mean_charges_e": {"Mg": 1.56, "Ni": -1.75, "Cu": -1.46}, "mean_basin_volumes_Å3": {"Mg": 5.7, "Ni": 24.2, "Cu": 23.4}}, "structure": {"cell": {"a": 4.36, "b": 13.098, "c": 3.084}, "sites": [["Mg", "2a", 0, 0, 0], ["Mg", "4i", 0, 0.3379, 0], ["Ni", "2c", 0.5, 0, 0.5], ["Cu", "4j", 0, 0.1683, 0.5]], "relaxed_in": "r²SCAN", "starting_structure": "a calculated one from the Alexandria database"}, "ground_state": {"method": "r²SCAN", "program": "our DFT code", "energy_above_hull_meV_per_atom": 62, "magnetic_order": "none"}, "run_times": {"this_property": ["Our DFT code, r²SCAN single point with Bader charges (6 atoms, 972 k-points): 26 s on 4 vCPUs (AMD EPYC)."]}}